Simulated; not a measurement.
{"formula": "Ca3MgU2N6", "space_group": "C2/m", "property": "refractive index and optical absorption", "method": {"name": "r²SCAN by independent particles, moved to HSE06's gap, without excitons, local fields, phonons or spin–orbit coupling", "program": "dft", "known_error": "We have no test on magnets, and in our tests on 54 other crystals with direct gaps over 1.2 eV, it missed the refractive index measured below the gap by 3% on average."}, "notes": ["Spin–orbit coupling, which is left out, splits a partly filled f shell, and may change the gap and this spectrum markedly.", "The onsets share the error of HSE06's gap. We have no test on such magnets, and in our tests on four magnetic dioxides of actinides HSE06 missed the measured gap by 0.3 eV on average.", "The remaining notes are on the crystal's structure and ground state.", "A partly filled 5f shell has several states in r²SCAN, and a calculation can end in one that is up to 0.1 eV per atom above the lowest, with another gap and another ranking of the magnetic orders. In our tests against measurement, r²SCAN bound U₂N₃ too strongly, by 0.12 to 0.15 eV per atom, though it had UN's formation energy right.", "The ground state's moments on uranium are the spins alone, without the orbital moments that spin–orbit coupling brings. The real moments on uranium, and their order, may be quite different, or they may vanish.", "r²SCAN puts the filled 5f levels of uranium too high and the empty ones too low, so the real gap may be much wider than r²SCAN's.", "With spin–orbit coupling a gap in r²SCAN is usually too narrow, so it needn't be nearer the real one than the gap without.", "r²SCAN can choose the wrong magnetic order, or give one to a crystal that really has none."], "caution": "Some of these results are doubtful; see the notes after them.", "values": {"refractive_index_at_long_wavelengths": 2.45, "electronic_permittivity": 6.02, "refractive_index_at_589_nm": 2.61, "refractive_index_at_589_nm_by_polarisation": {"at 4° from c": 2.49, "at 5° from b": 2.64, "nearly perpendicular to the bc plane": 2.71}, "birefringence_at_long_wavelengths": 0.19, "birefringence_at_589_nm": 0.225, "abbe_number": null, "onset_of_direct_absorption_at_1_per_μm_eV": 2.35, "onset_above_band_gap_eV": 0.12, "onset_of_direct_absorption_at_10_per_μm_eV": 3.91, "direct_absorption_at_589_nm_per_μm": 0, "efficiency_of_an_ideal_solar_cell_0.5_μm_thick_by_direct_absorption_percent": 14.1}, "structure": {"cell": {"a": 14.63, "b": 3.508, "c": 6.915, "beta": 104.96}, "sites": [["Ca", "2a", 0, 0, 0], ["Ca", "4i", 0.3392, 0, 0.6638], ["Mg", "2c", 0, 0, 0.5], ["U", "4i", 0.3392, 0, 0.182], ["N", "4i", 0.1619, 0, 0.6028], ["N", "4i", 0.1779, 0, 0.0631], ["N", "4i", 0.4876, 0, 0.2499]], "relaxed_in": "r²SCAN", "starting_structure": "a calculated one from the Alexandria database"}, "ground_state": {"method": "r²SCAN", "program": "dft", "energy_above_hull_meV_per_atom": 41, "magnetic_order": "antiferromagnetic"}, "notes_on_the_results": {"notes": ["Every transition is moved up by 1.49 eV, which makes the least direct gap 2.30 eV, as in HSE06. The band gap in HSE06 is 2.23 eV, and without phonons nothing is absorbed between the two.", "The transition across r²SCAN's least direct gap is weak: its Kane energy 2|p|²/m is 0.05 eV, as a mean over polarisations. No transition at that point up to 3.0 eV higher has a mean Kane energy of 1 eV.", "Some polarisation reaches 1 per μm at 2.31 eV, and at 2.55 eV all of them do, a spread of 0.24 eV. The first polarisation lies at 7° from a and the last at 48° from c, 71° apart.", "Up to 9 eV, the mean ε₂, smoothed by 0.1 eV, has peaks of 1.4 at 2.7 eV, 5.4 at 5.0 eV and 7.4 at 6.2 eV.", "The mean index rises by 0.2589 from 656 to 486 nm, for an Abbe number of 6.2, which doesn't count, since the crystal absorbs at or near those wavelengths.", "Sunlight (AM1.5G) offers 10.1 mA/cm² above the band gap of 2.23 eV, of which a film 500 nm thick on a mirror, with no reflection at its front, absorbs 8.0 by direct transitions. With only the radiative loss of a perfect absorber with that gap, a film's efficiency would be 14.1%. That is as uncertain as the absorption near the edge.", "The shift exceeds the gap that it corrects, so the strength of the absorption near the edge is uncertain. Where that absorption is strong, the index is uncertain too, even at long wavelengths. In a magnet one shift for all transitions is crude, and those within an ion's own shell, which colour many such crystals, are missing. With uranium, spin–orbit coupling could lower the edge by anything from almost nothing to about 1.2 eV, and no value from this spectrum is corrected for that. If p, d or f levels of uranium form a band edge, spin–orbit coupling mixes them, which can brighten a weak or forbidden transition, though not one that parity forbids, and can shrink the spread between polarisations. r²SCAN misplaces the f levels of uranium, so the transitions from or to them are unreliable."]}, "run_times": {"this_property": ["HSE06 single point with band energies, 2 runs (24 atoms, 18 k-points, bands at 6 k-points, spin-polarised): 4.3 to 5.8 min each on 16 vCPUs (AMD EPYC).", "PBEsol+U single point, 2 runs (24 atoms, 8 k-points, spin-polarised): 35 to 52 s each on 4 vCPUs (Intel Xeon).", "PBEsol+U search for the lowest filling of the orbitals (24 atoms, 8 k-points, spin-polarised, light settings): 44 s on 4 vCPUs (Intel Xeon).", "r²SCAN single point with independent-particle optics, 2 runs (24 atoms, 120 k-points, spin-polarised): 75 s (1 k-point for the optics, 110 empty bands) and 55 min (151 empty bands, k·p interpolation between the k-points) on 16 vCPUs (Intel Xeon).", "Together these used 18 vCPU-hours."]}}